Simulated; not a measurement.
{"formula": "RuAsSe", "space_group": "P2_1/c", "property": "orbital make-up of the electronic states", "method": {"name": "r²SCAN, with Löwdin's projections of the states", "program": "our DFT code", "known_error": "In our tests on 61 crystals, our DFT code and VASP agreed within 0.05 eV on a centre and 1 point on a share nine times in ten, but another choice of orbitals often changes a share by 10 to 60% of itself, and typically moves a centre by 0.1 eV, or by 0.3 for an early metal's d and 0.7 for a metal's p."}, "notes": ["Our DFT code projects the states on free atoms' orbitals, made orthogonal by Löwdin's method, and our own script averages over energy, so counts and shares are approximate.", "A shell's centre is the mean energy of the middle 80% of its filled states, over all its element's atoms, and its marks are the means around their 10% and 90% points. Its count includes its share of the bonds, so a formally empty shell has one too.", "Energies are from the valence-band top, and states are counted down to −12 eV, or −17 for As 4s, As 4p and Se 4p. A shell may have gaps between its marks, so its centre is a mean and needn't be a level. Weight in a distant band can pull a mark far out, and the centre too.", "The shares of the highest filled and the lowest empty state are means over any states that are degenerate with them. Those within 0.3 eV can differ, since a flatter band nearby can outweigh that state.", "The rest of the states lies in shells that aren't named, such as most elements' outer s, or in no orbital, as between the atoms. Most metals' empty p shells aren't projected on, so their neighbours' counts and shares take in part of that weight.", "These states are calculated without spin–orbit coupling, which would split Se 4p."], "caution": "The crystal's structure or ground state is in some doubt; see the notes after the results.", "values": {"filled_shells": {"Ru 4d": {"electrons_per_atom": 7.3, "centre_eV": -2.42, "lower_mark_eV": -5.4, "upper_mark_eV": -0.8}, "As 4s": {"electrons_per_atom": 1.7, "centre_eV": -10.8, "lower_mark_eV": -12.7, "upper_mark_eV": -6.7}, "As 4p": {"electrons_per_atom": 3.3, "centre_eV": -3.29, "lower_mark_eV": -6.9, "upper_mark_eV": -0.9}, "Se 4p": {"electrons_per_atom": 4.1, "centre_eV": -4.36, "lower_mark_eV": -6.8, "upper_mark_eV": -1.4}}, "shares_within_0.3_eV_of_the_valence_band_top_percent": {"Ru 4d": 61, "As 4p": 19, "Se 4p": 14, "As 4s": 1, "the rest": 5}, "shares_within_0.3_eV_of_the_conduction_band_bottom_percent": {"Ru 4d": 61, "Se 4p": 27, "As 4p": 7, "As 4s": 2, "the rest": 3}, "shares_of_the_highest_filled_state_percent": {"Ru 4d": 46, "As 4p": 27, "Se 4p": 20, "As 4s": 1, "the rest": 6}, "shares_of_the_lowest_empty_state_percent": {"Ru 4d": 68, "Se 4p": 26, "As 4p": 3, "the rest": 2}}, "structure": {"cell": {"a": 6.104, "b": 6.087, "c": 6.173, "beta": 112.47}, "sites": [["Ru", "4e", 0.225, 0.0022, 0.2064], ["As", "4e", 0.3549, 0.1316, 0.6218], ["Se", "4e", 0.1599, 0.6274, 0.3136]], "relaxed_in": "r²SCAN", "starting_structure": "a calculated one from the Materials Project"}, "ground_state": {"method": "r²SCAN", "program": "our DFT code", "energy_above_hull_meV_per_atom": 60, "magnetic_order": "none"}, "notes_on_the_results": {"notes": ["The remaining notes are on the crystal's structure and ground state.", "The crystal lies 60 meV per atom above another structure of this formula, one from our own calculations in space group P2_1/c too but with its atoms arranged differently.", "At its size, the gap in r²SCAN is typically 20 to 40% too narrow, by our tests, and can be under half the real one."]}, "run_times": {"this_property": ["Our DFT code, r²SCAN single point with density of states (12 atoms, 5×5×5 k-mesh, 900-point k-mesh for the density of states): 33 s on 16 vCPUs (AMD EPYC)."]}}